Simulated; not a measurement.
{"formula": "BaSe3", "space_group": "Cmcm", "property": "refractive index and optical absorption", "method": {"name": "r²SCAN+rVV10 by independent particles, moved to HSE06's gap, without excitons, local fields, phonons or spin–orbit coupling", "program": "dft", "known_error": "In our tests on 54 crystals with direct gaps over 1.2 eV, it missed the refractive index measured below the gap by 3% on average, while Abbe numbers were about a quarter too high, and absorption near the edge was often only half the measured."}, "notes": ["Coordinates of k are in the reciprocal axes of the conventional cell."], "caution": "Some of these results are doubtful; see the notes after them.", "values": {"refractive_index_at_long_wavelengths": 2.45, "electronic_permittivity": 5.99, "refractive_index_at_589_nm": 2.48, "refractive_index_at_589_nm_by_polarisation": {"along a": 2.79, "along b": 2.42, "along c": 2.21}, "birefringence_at_long_wavelengths": 0.269, "birefringence_at_589_nm": 0.579, "abbe_number": null, "onset_of_direct_absorption_at_1_per_μm_eV": 0.93, "onset_above_band_gap_eV": 0.01, "onset_of_direct_absorption_at_10_per_μm_eV": 2.79, "direct_absorption_at_589_nm_per_μm": 4.3, "efficiency_of_an_ideal_solar_cell_0.5_μm_thick_by_direct_absorption_percent": 29.3}, "structure": {"cell": {"a": 8.338, "b": 10.664, "c": 5.956}, "sites": [["Ba", "4c", 0, 0.1476, 0.25], ["Se", "4c", 0, 0.7253, 0.25], ["Se", "8g", 0.2143, 0.8708, 0.25]], "relaxed_in": "r²SCAN+rVV10", "starting_structure": "a calculated one from the Alexandria database"}, "ground_state": {"method": "r²SCAN+rVV10", "program": "dft", "energy_above_hull_meV_per_atom": 88, "magnetic_order": "none"}, "notes_on_the_results": {"notes": ["Every transition is moved up by 0.65 eV, which makes the least direct gap 0.92 eV, as in HSE06. That is also its band gap.", "The transition across r²SCAN+rVV10's least direct gap, at the zone-boundary point k = (0, 1, 0), is weak: its Kane energy 2|p|²/m is 0.79 eV, as a mean over polarisations (0.00 along a, 0.00 along b and 2.4 along c). The first transition at that point whose mean Kane energy is 1 eV or more lies 2.13 eV higher.", "Some polarisation reaches 1 per μm at 0.92 eV, and at 1.52 eV all of them do, a spread of 0.60 eV. By axis, it is first reached at 1.34 eV along a, 1.52 eV along b and 0.92 eV along c.", "Up to 8 eV, the mean ε₂, smoothed by 0.1 eV, has peaks of 1.3 at 1.1 eV, 3.0 at 3.5 eV, 3.5 at 4.8 eV and 11 at 6.6 eV.", "Light of 589 nm lies above the direct gap, so the index there is the real part of a complex one, which we haven't tested and which can change fast with the wavelength. The mean index rises by 0.1144 from 656 to 486 nm, for an Abbe number of 13.0, which doesn't count, since the crystal absorbs at or near those wavelengths.", "Sunlight (AM1.5G) offers 51.9 mA/cm² above the band gap of 0.92 eV, of which a film 500 nm thick on a mirror, with no reflection at its front, absorbs 50.0. With only the radiative loss of a perfect absorber with that gap, a film's efficiency would be 29.3%. That is as uncertain as the absorption near the edge.", "The shift exceeds the gap that it corrects, so the strength of the absorption near the edge is uncertain. Local fields, which are strong in a molecule or a molecular ion, would lower the index most along its bonds, and can halve the birefringence.", "The onsets share the error of HSE06's gap. In our tests on 27 semiconductors to which it gave under 1 eV, HSE06 missed the measured gap by 0.2 eV on average.", "The remaining notes are on the crystal's structure and ground state.", "The crystal lies 88 meV per atom above another structure of this formula, a measured one (COD 7221478) in space group P-42_1m.", "In r²SCAN+rVV10, a gap as narrow as this crystal's is often half the real one, or less."]}, "run_times": {"this_property": ["HSE06 single point with band energies, 2 runs (8 atoms, 75 k-points): 13 s (bands at 5 k-points) and 24 s (bands at 1 k-point) on 16 vCPUs.", "r²SCAN+rVV10 single point with independent-particle optics (8 atoms, 144 k-points, 72-point k-mesh for the optics, 114 bands, k·p interpolation between the k-points): 38 s on 4 vCPUs (AMD EPYC).", "r²SCAN+rVV10 single point with independent-particle optics (8 atoms, 144 k-points, 1 k-point for the optics, 22 empty bands): 21 s on 4 vCPUs (AMD EPYC).", "Together these used 14 vCPU-minutes."]}}